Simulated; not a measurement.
{"material": "amorphous SiO₂/largely crystalline HfO₂ with an oxide layer of 75% Dy and 25% Sn", "family": "dipole layers between amorphous silica and largely crystalline hafnia", "design": {"dopant": "Dy", "codopant": "Sn", "share": 25}, "added_cations_1e14_per_cm2": {"Dy": 5.44, "Sn": 1.81}, "method": "Learned potentials made this structure. NEP89 quenched the two films, and PET-MAD relaxed them, and then, with every mass set to 25 u, melted the middle of the stack at 5000 K, held it at 3200 K for 4.5 ps, cooled it to 1400 K in 9 ps and then to 100 K, and relaxed it. r²SCAN in our DFT code at 500 eV (PAW, Γ point, dipole correction) then relaxed it for up to 12 steps, towards 0.12 eV/Å. Atoms tagged 0 stayed where the potentials put them, and those tagged 2 moved as one body. The undoped stacks' and crystalline oxides' values were calculated beforehand in our DFT code, with the same PAW files. A threshold shift is the vacuum step of a blank, which is the same stack with a layer of HfO₂, less this stack's. The learned potential is poor for open 4f shells, so it melted Y in place of Dy, and only the DFT relaxation tells the two apart. There Dy is trivalent, with its 4f electrons held in the core, so their levels are left out of the gap.", "check_against_measurements": "This method missed its check: for six elements, differences between mean shifts were 0.32 V off, where 0.25 was allowed and predicting no change gives 0.44. That supports a large change's direction, and not its size. The other quantities are unchecked. Measured with Dy alone, in other stacks: about −0.25 V from a 1 nm cap, of which an unknown share reached the interface (Van Elshocht et al., Journal of Vacuum Science and Technology B 27, 209, 2009). No measured shift was compared for Sn.", "limits": "There is no silicon channel, gate metal or fixed charge, and the layer was put at the interface by hand. The potentials have no explicit long-range electrostatics. PET-MAD's energies favour large dipoles more than r²SCAN's do, so it probably exaggerates differences between layers. The slab's free faces can set its gap. The melt's height is fixed by an assumed volume for each oxide, which the added thickness mostly repeats.", "note": "This is one small glass. Its step scatters from glass to glass by 0.6 to 1.2 V, depending on the layer, so only the mean of many is a prediction. A state's shares are as our DFT code divides it among the atoms, and another division would give other shares.", "caution": "Some of these results are doubtful; see the notes after them.", "zero_of_the_shifts": "The blank only adds HfO₂ to HfO₂, which should shift nothing, yet its vacuum step lies 0.26 ± 0.05 V from that of the stack with no layer, for an unknown cause. So the zero of these shifts is unsure by about that much, and those from the blank were mostly more negative than the measured ones. This layer's mean shift is negative from the blank and positive from the stack with no layer, so the calculation doesn't show which way it moves a threshold.", "threshold_shift_of_all_cells_V": {"mean": -0.245, "standard_error": 0.073, "cells": 123, "mean_from_the_stack_with_no_layer": 0.01}, "r2SCAN": {"vacuum_step_hafnia_less_silica_eV": -0.623, "slab_gap_eV": 3.75, "highest_filled_state_shares": {"O": 0.96, "Si": 0.0, "Hf": 0.04, "Sn": 0.0, "Dy": 0.0}, "lowest_empty_state_shares": {"O": 0.6, "Si": 0.02, "Hf": 0.04, "Sn": 0.3, "Dy": 0.04}, "threshold_shift_V": -0.772, "largest_force_left_eV_per_angstrom": 0.093, "dopants": {"Dy": {"effective_coordination_number": 5.21, "oxygen_bond_angstrom": 2.268, "share_of_its_oxygens_on_Si": 0.35, "share_of_its_oxygens_on_Hf": 0.57}, "Sn": {"effective_coordination_number": 4.36, "oxygen_bond_angstrom": 1.97, "share_of_its_oxygens_on_Si": 0.44, "share_of_its_oxygens_on_Hf": 0.33}}, "Si_O_Si_bridges": 43, "oxygens_on_one_Si": 10, "O_O_bonds": 0}, "structure_from_the_learned_potentials": {"cell_angstrom": [10.5, 10.5, 29.0], "elements": "O O Si O Si O O O O O Si Si O O O O O O O Si O O Si O O O O O Si O O O O Si O Si O Si O O Si O O O Si O O O Si O Si Si Si Si Si O O O O O O O O O Si Si Si Si O Si O Si O O O Hf O O O O O O O Hf Hf O O O O O Hf Hf O O O O O O Hf Hf O O Hf O Hf O O Hf Hf O Hf Hf O O Hf O Hf O O Hf O O O O O O Hf O Hf O O Hf O O O Hf O Hf Hf O O Hf Hf O Sn Dy Dy O O Dy O O O O O O Dy O Dy O O Dy Sn O O", "tags": "111011001000011111000100110010101011101010011011010000000011000001111111212212121112222111212211112111111221122112221222212122221122111211222112111111111111111111111", "positions_angstrom": [[0.685, 3.572, 12.092], [10.424, 4.148, 9.623], [1.932, 0.538, 9.58], [2.556, 7.418, 8.743], [0.255, 2.925, 10.665], [6.996, 3.945, 12.413], [2.048, 0.667, 7.916], [3.734, 3.728, 5.983], [1.023, 9.7, 9.744], [0.396, 8.59, 7.699], [4.088, 7.032, 8.393], [5.14, 9.681, 6.864], [4.251, 5.845, 7.305], [0.926, 0.492, 12.665], [5.418, 8.658, 12.44], [4.709, 4.532, 11.223], [0.579, 7.243, 10.236], [1.632, 8.542, 12.247], [7.866, 5.01, 7.594], [4.957, 4.532, 6.667], [5.914, 10.472, 8.065], [8.21, 0.028, 9.39], [1.022, 4.642, 8.556], [4.654, 8.32, 7.603], [6.924, 1.743, 10.911], [6.445, 8.714, 10.133], [7.579, 8.41, 7.894], [7.849, 2.363, 8.333], [3.655, 5.62, 14.638], [9.134, 9.117, 5.822], [3.258, 5.817, 16.223], [1.551, 3.405, 7.645], [7.069, 4.408, 9.912], [1.189, 8.236, 9.047], [8.295, 1.731, 13.212], [1.314, 7.056, 11.699], [8.086, 8.685, 12.241], [7.139, 3.821, 8.413], [0.482, 6.124, 12.77], [9.204, 5.132, 5.451], [0.848, 4.625, 13.336], [6.347, 9.361, 5.788], [3.873, 10.435, 6.191], [2.438, 4.877, 9.458], [6.699, 8.113, 11.645], [7.524, 7.031, 5.707], [6.686, 6.45, 11.617], [1.401, 1.981, 10.049], [2.306, 0.413, 6.333], [2.944, 0.122, 10.859], [7.704, 5.474, 6.045], [7.001, 9.549, 8.889], [0.225, 5.644, 5.838], [2.143, 3.384, 6.103], [7.676, 8.526, 6.269], [5.615, 3.677, 7.884], [6.231, 4.824, 5.639], [2.024, 1.841, 5.599], [4.63, 6.486, 9.775], [9.432, 1.976, 10.634], [0.423, 7.21, 5.382], [0.58, 5.734, 7.432], [1.295, 9.807, 5.667], [1.266, 4.502, 5.274], [0.193, 8.676, 6.107], [3.574, 5.445, 10.501], [6.342, 4.906, 11.279], [8.08, 1.588, 9.786], [3.907, 7.006, 13.941], [6.925, 2.304, 12.48], [5.652, 1.82, 13.287], [2.203, 10.108, 12.267], [8.965, 6.935, 21.892], [1.326, 5.181, 17.859], [7.215, 9.688, 23.665], [5.468, 8.399, 23.285], [9.056, 0.172, 18.077], [1.97, 4.415, 21.702], [1.647, 7.965, 17.841], [3.719, 2.005, 23.724], [8.934, 5.521, 18.121], [3.665, 0.262, 20.035], [3.435, 1.645, 16.15], [8.972, 3.156, 23.29], [0.217, 0.571, 22.191], [5.473, 4.407, 21.705], [0.221, 2.005, 23.719], [5.54, 7.97, 17.911], [0.206, 3.048, 19.836], [5.471, 2.685, 17.878], [8.966, 8.4, 23.284], [8.958, 9.402, 19.621], [3.713, 9.689, 23.66], [7.217, 7.248, 23.712], [7.194, 3.067, 19.763], [9.0, 2.717, 17.975], [3.708, 5.485, 19.884], [5.896, 5.292, 17.754], [7.217, 5.816, 22.185], [7.233, 1.537, 18.365], [7.212, 8.295, 19.791], [8.947, 8.063, 17.9], [5.411, 9.336, 19.562], [0.162, 8.244, 19.874], [1.891, 9.369, 19.568], [3.714, 7.25, 23.711], [3.717, 4.445, 23.657], [2.019, 4.233, 19.604], [0.21, 1.585, 18.402], [0.213, 9.69, 23.656], [3.716, 5.818, 22.185], [7.249, 6.829, 18.336], [7.141, 5.594, 20.029], [7.221, 2.003, 23.726], [3.718, 0.571, 22.197], [0.219, 4.446, 23.653], [3.583, 7.472, 17.444], [5.471, 9.658, 21.707], [1.968, 6.938, 21.887], [5.472, 3.153, 23.292], [1.97, 1.685, 21.903], [6.006, 9.862, 15.102], [5.467, 6.932, 21.895], [0.242, 0.301, 20.044], [1.965, 9.661, 21.702], [8.97, 4.41, 21.702], [1.97, 3.157, 23.288], [5.47, 1.682, 21.91], [3.776, 1.537, 18.374], [7.272, 0.318, 20.034], [8.968, 1.686, 21.906], [7.219, 0.568, 22.198], [7.45, 1.054, 16.358], [1.931, 0.175, 17.991], [7.297, 6.918, 16.074], [1.966, 8.402, 23.281], [9.521, 10.222, 14.873], [5.44, 4.208, 19.497], [0.216, 5.82, 22.18], [7.222, 4.444, 23.66], [8.961, 9.661, 21.705], [8.952, 4.12, 19.58], [0.093, 6.752, 18.44], [0.218, 7.25, 23.707], [4.604, 8.846, 14.197], [7.959, 9.396, 16.081], [1.962, 0.107, 15.702], [3.147, 10.15, 13.629], [2.707, 6.248, 11.584], [5.578, 1.671, 15.373], [2.407, 4.691, 14.021], [3.468, 8.839, 16.013], [2.037, 2.744, 18.157], [0.55, 1.803, 16.272], [7.31, 3.441, 15.474], [3.806, 2.982, 19.813], [9.086, 2.192, 15.283], [5.464, 0.222, 18.133], [1.763, 3.75, 16.209], [4.955, 4.647, 14.707], [3.614, 8.302, 19.414], [9.343, 10.342, 12.715], [6.531, 5.141, 15.822], [0.076, 4.045, 14.635], [0.232, 5.585, 20.094]]}, "structure_after_r2SCAN": {"cell_angstrom": [10.5, 10.5, 29.0], "elements": "O O Si O Si O O O O O Si Si O O O O O O O Si O O Si O O O O O Si O O O O Si O Si O Si O O Si O O O Si O O O Si O Si Si Si Si Si O O O O O O O O O Si Si Si Si O Si O Si O O O Hf O O O O O O O Hf Hf O O O O O Hf Hf O O O O O O Hf Hf O O Hf O Hf O O Hf Hf O Hf Hf O O Hf O Hf O O Hf O O O O O O Hf O Hf O O Hf O O O Hf O Hf Hf O O Hf Hf O Sn Dy Dy O O Dy O O O O O O Dy O Dy O O Dy Sn O O", "tags": "111011001000011111000100110010101011101010011011010000000011000001111111212212121112222111212211112111111221122112221222212122221122111211222112111111111111111111111", "positions_angstrom": [[0.498, 3.564, 12.016], [10.359, 4.138, 9.546], [1.877, 0.545, 9.562], [2.556, 7.418, 8.743], [0.132, 2.918, 10.596], [6.887, 3.884, 12.377], [2.048, 0.667, 7.916], [3.734, 3.728, 5.983], [0.981, 9.699, 9.736], [0.396, 8.59, 7.699], [4.088, 7.032, 8.393], [5.14, 9.681, 6.864], [4.251, 5.845, 7.305], [0.835, 0.43, 12.686], [5.212, 8.522, 12.364], [4.656, 4.504, 11.181], [0.526, 7.235, 10.184], [1.596, 8.523, 12.185], [7.866, 5.01, 7.594], [4.957, 4.532, 6.667], [5.914, 10.472, 8.065], [8.203, 0.012, 9.41], [1.022, 4.642, 8.556], [4.654, 8.32, 7.603], [6.774, 1.738, 10.788], [6.406, 8.71, 10.115], [7.579, 8.41, 7.894], [7.849, 2.363, 8.333], [3.366, 5.485, 14.503], [9.134, 9.117, 5.822], [2.941, 5.656, 16.072], [1.551, 3.405, 7.645], [7.057, 4.41, 9.905], [1.189, 8.236, 9.047], [8.053, 1.622, 13.105], [1.236, 7.043, 11.653], [7.912, 8.672, 12.288], [7.139, 3.821, 8.413], [0.31, 6.151, 12.67], [9.204, 5.132, 5.451], [0.568, 4.632, 13.236], [6.347, 9.361, 5.788], [3.873, 10.435, 6.191], [2.41, 4.864, 9.45], [6.564, 8.078, 11.634], [7.524, 7.031, 5.707], [6.632, 6.416, 11.602], [1.283, 1.964, 10.016], [2.306, 0.413, 6.333], [2.881, 0.161, 10.836], [7.704, 5.474, 6.045], [7.001, 9.549, 8.889], [0.225, 5.644, 5.838], [2.143, 3.384, 6.103], [7.676, 8.526, 6.269], [5.615, 3.677, 7.884], [6.231, 4.824, 5.639], [2.024, 1.841, 5.599], [4.592, 6.487, 9.789], [9.32, 1.974, 10.636], [0.423, 7.21, 5.382], [0.58, 5.734, 7.432], [1.295, 9.807, 5.667], [1.266, 4.502, 5.274], [0.193, 8.676, 6.107], [3.528, 5.439, 10.498], [6.283, 4.883, 11.254], [8.003, 1.574, 9.764], [3.703, 6.874, 13.85], [6.716, 2.247, 12.372], [5.392, 1.768, 13.074], [2.133, 10.102, 12.216], [8.537, 6.846, 21.593], [0.898, 5.052, 17.574], [6.788, 9.599, 23.367], [5.04, 8.31, 22.987], [8.66, 0.069, 17.782], [1.542, 4.326, 21.403], [1.26, 7.831, 17.604], [3.291, 1.916, 23.426], [8.512, 5.426, 17.815], [3.24, 0.178, 19.74], [3.019, 1.61, 15.908], [8.544, 3.068, 22.991], [-0.211, 0.482, 21.892], [5.045, 4.318, 21.406], [-0.207, 1.916, 23.42], [5.135, 7.885, 17.671], [-0.223, 2.949, 19.568], [5.067, 2.601, 17.588], [8.538, 8.311, 22.985], [8.556, 9.307, 19.338], [3.285, 9.601, 23.361], [6.789, 7.159, 23.414], [6.786, 2.982, 19.468], [8.607, 2.625, 17.68], [3.282, 5.417, 19.544], [5.506, 5.214, 17.468], [6.789, 5.727, 21.887], [6.818, 1.457, 18.082], [6.817, 8.211, 19.515], [8.545, 7.974, 17.607], [5.014, 9.262, 19.276], [-0.261, 8.137, 19.589], [1.474, 9.262, 19.279], [3.286, 7.161, 23.413], [3.289, 4.356, 23.359], [1.605, 4.144, 19.326], [-0.182, 1.492, 18.139], [-0.215, 9.602, 23.358], [3.288, 5.73, 21.887], [6.841, 6.758, 18.06], [6.728, 5.512, 19.736], [6.793, 1.914, 23.428], [3.29, 0.482, 21.899], [-0.209, 4.357, 23.354], [3.199, 7.337, 17.255], [5.043, 9.569, 21.408], [1.54, 6.849, 21.589], [5.044, 3.065, 22.994], [1.542, 1.597, 21.605], [5.73, 9.787, 14.968], [5.039, 6.843, 21.597], [-0.175, 0.196, 19.755], [1.537, 9.572, 21.403], [8.542, 4.322, 21.404], [1.542, 3.068, 22.989], [5.042, 1.594, 21.612], [3.373, 1.448, 18.102], [6.856, 0.23, 19.735], [8.54, 1.597, 21.607], [6.791, 0.48, 21.9], [7.105, 0.988, 16.092], [1.508, 0.061, 17.694], [6.873, 6.87, 15.788], [1.538, 8.313, 22.982], [9.388, 10.153, 14.727], [5.036, 4.122, 19.2], [-0.212, 5.732, 21.881], [6.794, 4.355, 23.362], [8.533, 9.572, 21.406], [8.543, 4.033, 19.284], [-0.316, 6.646, 18.147], [-0.21, 7.161, 23.409], [4.37, 8.707, 14.13], [7.724, 9.353, 15.847], [1.549, 0.027, 15.405], [3.074, 10.146, 13.552], [2.611, 6.208, 11.558], [5.188, 1.564, 15.152], [2.114, 4.606, 13.868], [3.087, 8.719, 15.827], [1.634, 2.624, 17.949], [0.201, 1.758, 16.036], [6.932, 3.358, 15.276], [3.421, 2.903, 19.536], [8.737, 2.204, 15.164], [5.063, 0.142, 17.837], [1.463, 3.613, 15.984], [4.619, 4.468, 14.505], [3.215, 8.228, 19.175], [9.208, 10.33, 12.608], [6.188, 5.067, 15.562], [-0.268, 4.079, 14.495], [-0.195, 5.487, 19.795]]}, "notes_on_the_results": {"known_limit": "Where our DFT code holds a lanthanide's 4f shell in the core, it uses pslibrary's PAW files with an added f projector. That projector was set by agreement with VASP, so a repeat in VASP isn't wholly independent. "}, "run_times": ["melt and quench of 2 cells with the learned potential PET-MAD, 64 runs (165 atoms): 2,145 to 5,283 s each on 4 vCPUs (AMD EPYC, Intel Xeon).", "r²SCAN relaxation in our DFT code, 126 runs (165 atoms): 118 to 1,327 s each on 16 vCPUs (AMD EPYC, Intel Xeon).", "HSE06 single point in our DFT code, 4 runs (165 atoms): 868 to 1,175 s each on 16 vCPUs (AMD EPYC, Intel Xeon)."]}